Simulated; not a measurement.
{"conductor": "RuSi (CsCl type)", "space_group": "Pm-3m (221)", "shape": "a free-standing (110) film", "atoms_in_the_bare_cut's_repeat": "Ru7Si7", "nominal_thickness_nm_at_r²SCAN's_lattice": 1.44, "series": ["The (110) films of RuSi (CsCl type)"], "about": "The ballistic conductance counts the channels that are open along the current, with the atoms at rest. It's the most that this perfect periodic structure could pass, with ideal contacts, and isn't a resistivity: a real line conducts far less once it's longer than a mean free path, and roughness can scatter its surface's states most.", "method": "Plane-wave PAW DFT in VASP, in r²SCAN, PBEsol, RPBE and PBEsol+SOC, at 450 eV, with the datasets Si and Ru_pv, about 15 Å of vacuum and no dipole correction. The structure is r²SCAN's, and in PBEsol and RPBE it's scaled evenly to that method's own bulk volume, without being relaxed again. PBEsol+SOC adds spin–orbit coupling to PBEsol's converged potential, without further self-consistency. The self-consistent run, which gives the work function, has a Gaussian smearing of 0.06 eV, and k-points that span 60 Å or more. In its fixed potential we took the bands and their slopes at 473 k-points in r²SCAN, on a mesh that is 2 times as fine near the Fermi level. Our own script then continued each level linearly across its cell of that mesh, found the chemical potential at 300 K, and averaged the number of open channels over the electrons' energies. The bulk's values are calculated likewise, along the same direction. The nominal thickness is that of a layer that holds the conductor's atoms at the bulk's mean volume for an atom. The excess energy is at 0 K, over as much of the bulk crystal as its atoms make. 1 fΩ m² is 10⁻¹⁵ Ω m², and one quantum is 77.5 µS.", "structure_found_by": "It's a flat cut through the crystal. It keeps r²SCAN's bulk lattice along its plane, in the shortest repeat. PBEsol relaxed all its atoms, both as cut and from a shaken start with no symmetry. The shaken one ended no lower, to within 6 meV, so r²SCAN then relaxed the other. Longer repeats and other packings weren't searched, so it needn't be the lowest form, and a real film might reconstruct or break up. r²SCAN's relaxation has 0.1 eV of smearing, and k-points that span 40 Å or more. With those it also tried a start with parallel moments and one with mixed signs. No moment of 0.1 μB stayed that lowers the cell by 3 meV, so the final runs start with no spin.", "tests": "Our sums gave free electrons' exact conductance within 1% in one, two and three dimensions, but they can miscount at a node or a small gap, usually upwards, unless the mesh there is very fine. Several metals' bulk conductances are within about 1% of those that a second code, our DFT code, gave by another method, and CoSi's and CuAl2's within 3%. A finer mesh moved most tested bulks' by at most about 1%. In seven films, of Cu, Ru, Mo, NiAl, MoP, CoSi and NbAs, a cutoff of 600 eV, 5 Å more vacuum, denser k-points or a finer mesh for the bands moved r²SCAN's conductance by at most 1.1%, its excess energy by 0.4% and its work function by 0.03 eV (0.7%). ", "lab_check": "The conductance hasn't been checked against measurements. The work functions missed our check, on 24 clean faces of ten elements, in films of 1.5 nm or more, against Derry, Kern and Worth's recommended values (as arXiv:1902.07811 quotes them). On average r²SCAN's were 0.28 eV (5.9%) off, PBEsol's 0.20 eV (4.2%) and RPBE's 0.41 eV (8.7%), mostly too low, where our mark was 5%. Their changes between faces were 38 to 43% off, against a mark of 35%, though about 89% had the right sign.", "results": {"r²SCAN": {"ballistic_conductance_along": {"[001]": {"in_quanta_of_2e2_over_h_per_nm_of_width": 12.6, "per_area_of_the_cross_section_per_fOhm_m2": 0.679, "the_bulk's_per_fOhm_m2": 0.433, "over_the_bulk's": 1.57, "quanta_with_the_chemical_potential_shifted_by_eV": {"-0.2": 12.8, "-0.1": 13.0, "+0.1": 12.2, "+0.2": 11.7}, "conductivity_over_the_bulk's_if_all_states_had_one_lifetime": 1.12}, "[1-10]": {"in_quanta_of_2e2_over_h_per_nm_of_width": 8.65, "per_area_of_the_cross_section_per_fOhm_m2": 0.465, "the_bulk's_per_fOhm_m2": 0.431, "over_the_bulk's": 1.08, "quanta_with_the_chemical_potential_shifted_by_eV": {"-0.2": 10.2, "-0.1": 9.43, "+0.1": 7.94, "+0.2": 7.41}, "conductivity_over_the_bulk's_if_all_states_had_one_lifetime": 0.786}}, "density_of_states_at_the_chemical_potential_per_eV_and_atom_of_the_conductor": 0.255, "the_bulk's_density_of_states": 0.118, "work_function_eV": 4.96, "excess_energy_eV_per_atom": 0.18, "excess_energy_per_nominal_surface_J_m2": 1.68}, "PBEsol": {"lengths_scaled_by": 0.9982, "ballistic_conductance_along": {"[001]": {"in_quanta_of_2e2_over_h_per_nm_of_width": 13.0, "per_area_of_the_cross_section_per_fOhm_m2": 0.7, "the_bulk's_per_fOhm_m2": 0.455, "over_the_bulk's": 1.54, "quanta_with_the_chemical_potential_shifted_by_eV": {"-0.2": 13.7, "-0.1": 13.5, "+0.1": 12.6, "+0.2": 12.2}, "conductivity_over_the_bulk's_if_all_states_had_one_lifetime": 1.1}, "[1-10]": {"in_quanta_of_2e2_over_h_per_nm_of_width": 8.69, "per_area_of_the_cross_section_per_fOhm_m2": 0.467, "the_bulk's_per_fOhm_m2": 0.451, "over_the_bulk's": 1.04, "quanta_with_the_chemical_potential_shifted_by_eV": {"-0.2": 10.6, "-0.1": 9.59, "+0.1": 7.99, "+0.2": 7.58}, "conductivity_over_the_bulk's_if_all_states_had_one_lifetime": 0.753}}, "density_of_states_at_the_chemical_potential_per_eV_and_atom_of_the_conductor": 0.273, "the_bulk's_density_of_states": 0.129, "work_function_eV": 5.04, "excess_energy_eV_per_atom": 0.204, "excess_energy_per_nominal_surface_J_m2": 1.91}, "RPBE": {"lengths_scaled_by": 1.011, "ballistic_conductance_along": {"[001]": {"in_quanta_of_2e2_over_h_per_nm_of_width": 12.9, "per_area_of_the_cross_section_per_fOhm_m2": 0.686, "the_bulk's_per_fOhm_m2": 0.444, "over_the_bulk's": 1.54, "quanta_with_the_chemical_potential_shifted_by_eV": {"-0.2": 13.7, "-0.1": 13.2, "+0.1": 12.6, "+0.2": 12.1}, "conductivity_over_the_bulk's_if_all_states_had_one_lifetime": 1.09}, "[1-10]": {"in_quanta_of_2e2_over_h_per_nm_of_width": 8.83, "per_area_of_the_cross_section_per_fOhm_m2": 0.469, "the_bulk's_per_fOhm_m2": 0.441, "over_the_bulk's": 1.06, "quanta_with_the_chemical_potential_shifted_by_eV": {"-0.2": 11.0, "-0.1": 9.82, "+0.1": 8.14, "+0.2": 7.75}, "conductivity_over_the_bulk's_if_all_states_had_one_lifetime": 0.765}}, "density_of_states_at_the_chemical_potential_per_eV_and_atom_of_the_conductor": 0.291, "the_bulk's_density_of_states": 0.135, "work_function_eV": 4.8, "excess_energy_eV_per_atom": 0.158, "excess_energy_per_nominal_surface_J_m2": 1.44}, "PBEsol+SOC": {"lengths_scaled_by": 0.9982, "ballistic_conductance_along": {"[001]": {"in_quanta_of_2e2_over_h_per_nm_of_width": 12.5, "per_area_of_the_cross_section_per_fOhm_m2": 0.67, "the_bulk's_per_fOhm_m2": 0.439, "over_the_bulk's": 1.53, "quanta_with_the_chemical_potential_shifted_by_eV": {"-0.2": 13.2, "-0.1": 13.3, "+0.1": 12.0, "+0.2": 11.7}, "conductivity_over_the_bulk's_if_all_states_had_one_lifetime": 1.07}, "[1-10]": {"in_quanta_of_2e2_over_h_per_nm_of_width": 7.97, "per_area_of_the_cross_section_per_fOhm_m2": 0.429, "the_bulk's_per_fOhm_m2": 0.431, "over_the_bulk's": 0.995, "quanta_with_the_chemical_potential_shifted_by_eV": {"-0.2": 9.73, "-0.1": 8.9, "+0.1": 7.24, "+0.2": 6.84}, "conductivity_over_the_bulk's_if_all_states_had_one_lifetime": 0.699}}, "density_of_states_at_the_chemical_potential_per_eV_and_atom_of_the_conductor": 0.271, "the_bulk's_density_of_states": 0.129}}, "agreement_on_the_conductance_per_area": {"[001]": {"range_across_methods_as_percent_of_their_mean": 4, "it_is": "above the bulk's in every method"}, "[1-10]": {"range_across_methods_as_percent_of_their_mean": 9, "it_is": "within 3% of the bulk's in at least one method"}}, "inside_the_film": {"about": "In r²SCAN. The shares of the conductance along [001] weigh each state by its projections on the atoms' spheres, which favour d orbitals.", "layers": 7, "spacings_of_the_top_layers_in_the_bulk_and_here_A": [[2.062, 2.046], [2.062, 2.058], [2.062, 2.054]], "percent_of_the_conductance_by_layer_from_the_top": [["RuSi", 24.4], ["RuSi", 10.7], ["RuSi", 10.3], ["RuSi", 9.2], ["RuSi", 10.3], ["RuSi", 10.7], ["RuSi", 24.4]]}, "structure_in_r²SCAN": {"repeat_A": [[2.9158, 0.0, 0.0], [0.0, 4.1235, 0.0]], "currents'_directions": {"[001]": [1.0, 0.0, 0.0], "[1-10]": [0.0, 1.0, 0.0]}, "atoms_A": [["Ru", 2.916, 2.062, 7.61], ["Si", 1.458, 0.0, 7.473], ["Ru", 2.916, 0.0, 9.638], ["Si", 1.458, 2.062, 9.537], ["Ru", 2.916, 2.062, 11.654], ["Si", 1.458, 0.0, 11.638], ["Ru", 2.916, 0.0, 13.7], ["Si", 1.458, 2.062, 13.7], ["Ru", 2.916, 2.062, 15.746], ["Si", 1.458, 0.0, 15.762], ["Ru", 2.916, 0.0, 17.762], ["Si", 1.458, 2.062, 17.863], ["Ru", 2.916, 2.062, 19.79], ["Si", 1.458, 0.0, 19.927]]}, "run_times": ["r²SCAN relaxation of a bulk crystal, in VASP, 2 runs (2 atoms): 12 to 34 s each on 16 vCPUs (AMD EPYC).", "r²SCAN bands of a bulk crystal, in VASP (2 atoms): 191 s on 16 vCPUs (AMD EPYC).", "PBEsol relaxation of a bulk crystal, in VASP, 2 runs (2 atoms): 7 to 14 s each on 16 vCPUs (Intel Xeon).", "PBEsol bands of a bulk crystal, in VASP (2 atoms): 105 s on 16 vCPUs (Intel Xeon).", "RPBE relaxation of a bulk crystal, in VASP, 2 runs (2 atoms): 9 to 11 s each on 16 vCPUs (AMD EPYC).", "RPBE bands of a bulk crystal, in VASP (2 atoms): 84 s on 16 vCPUs (Intel Xeon).", "PBEsol bands with spin–orbit coupling of a bulk crystal, in VASP (2 atoms): 659 s on 16 vCPUs (AMD EPYC).", "PBEsol relaxation of a film, in VASP, 2 runs (14 atoms): 366 to 570 s each on 16 vCPUs (AMD EPYC).", "r²SCAN relaxation of a film, in VASP (14 atoms): 666 s on 16 vCPUs (AMD EPYC).", "r²SCAN single point of a film, in VASP, 2 runs (14 atoms): 728 to 769 s each on 16 vCPUs (AMD EPYC).", "r²SCAN bands of a film, in VASP (14 atoms): 3,269 s on 16 vCPUs (AMD EPYC).", "r²SCAN single point of a bulk crystal, in VASP (2 atoms): 185 s on 16 vCPUs (AMD EPYC).", "PBEsol bands of a film, in VASP (14 atoms): 1,597 s on 16 vCPUs (AMD EPYC).", "PBEsol single point of a bulk crystal, in VASP (2 atoms): 39 s on 16 vCPUs (AMD EPYC).", "RPBE bands of a film, in VASP (14 atoms): 2,789 s on 16 vCPUs (Intel Xeon).", "RPBE single point of a bulk crystal, in VASP (2 atoms): 36 s on 16 vCPUs (AMD EPYC).", "PBEsol bands with spin–orbit coupling of a film, in VASP (14 atoms): 11,688 s on 16 vCPUs (AMD EPYC)."]}